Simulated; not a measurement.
{"material": "amorphous SiO₂/largely crystalline HfO₂ with an oxide layer of 75% Al and 25% Nb", "family": "dipole layers between amorphous silica and largely crystalline hafnia", "design": {"dopant": "Nb", "codopant": "Al", "share": 75}, "added_cations_1e14_per_cm2": {"Al": 5.44, "Nb": 1.81}, "method": "Learned potentials made this structure. NEP89 quenched the two films, and PET-MAD relaxed them, and then, with every mass set to 25 u, melted the middle of the stack at 5000 K, held it at 3200 K for 4.5 ps, cooled it to 1400 K in 9 ps and then to 100 K, and relaxed it. r²SCAN at 500 eV (PAW, Γ point, dipole correction) then relaxed it for up to 12 steps, towards 0.12 eV/Å. Atoms tagged 0 stayed where the potentials put them, and those tagged 2 moved as one body. The undoped stacks' and crystalline oxides' values were calculated beforehand in the DFT code, with the same PAW files. A threshold shift is the vacuum step of a blank, which is the same stack with a layer of HfO₂, less this stack's.", "check_against_measurements": "This method missed its check: for six elements, differences between mean shifts were 0.32 V off, where 0.25 was allowed and predicting no change gives 0.44. That supports a large change's direction, and not its size. The other quantities are unchecked. Measured with Al alone, in other stacks: +40 mV for each 10¹⁴/cm² (Suarez-Segovia et al., IEEE Electron Device Letters), and +0.12 V for 0.56 nm of its oxide (Zheng et al., IEEE Transactions on Electron Devices, 2022). No measured shift was compared for Nb.", "limits": "There is no silicon channel, gate metal or fixed charge, and the layer was put at the interface by hand. The potentials have no explicit long-range electrostatics. PET-MAD's energies favour large dipoles more than r²SCAN's do, so it probably exaggerates differences between layers. The slab's free faces can set its gap. The melt's height is fixed by an assumed volume for each oxide, which the added thickness mostly repeats.", "note": "This is one small glass. Its step scatters from glass to glass by 0.6 to 1.2 V, depending on the layer, so only the mean of many is a prediction. A state's shares are as the DFT code divides it among the atoms, and another division would give other shares.", "zero_of_the_shifts": "The blank only adds HfO₂ to HfO₂, which should shift nothing, yet its vacuum step lies 0.26 ± 0.05 V from that of the stack with no layer, for an unknown cause. So the zero of these shifts is unsure by about that much, and those from the blank were mostly more negative than the measured ones.", "threshold_shift_of_all_cells_V": {"mean": 0.291, "standard_error": 0.074, "cells": 128, "mean_from_the_stack_with_no_layer": 0.556}, "r2SCAN": {"vacuum_step_hafnia_less_silica_eV": 0.12, "slab_gap_eV": 2.896, "highest_filled_state_shares": {"O": 0.96, "Si": 0.0, "Hf": 0.04, "Nb": 0.0, "Al": 0.0}, "lowest_empty_state_shares": {"O": 0.32, "Si": 0.01, "Hf": 0.03, "Nb": 0.64, "Al": 0.0}, "threshold_shift_V": -1.764, "largest_force_left_eV_per_angstrom": 0.111, "dopants": {"Al": {"effective_coordination_number": 4.07, "oxygen_bond_angstrom": 1.772, "share_of_its_oxygens_on_Si": 0.32, "share_of_its_oxygens_on_Hf": 0.55}, "Nb": {"effective_coordination_number": 3.99, "oxygen_bond_angstrom": 1.899, "share_of_its_oxygens_on_Si": 0.2, "share_of_its_oxygens_on_Hf": 0.6}}, "Si_O_Si_bridges": 42, "oxygens_on_one_Si": 12, "O_O_bonds": 0}, "structure_from_the_learned_potentials": {"cell_angstrom": [10.5, 10.5, 29.0], "elements": "O O O O O O Si Si Si O O O Si O Si Si Si Si O O O O O Si O O O Si O O Si O O O Si O O O Si O O Si O O O O O Si Si O Si O O O O O Si O O Si O Si O Si Si Si O O Si O O O O Hf Hf O Hf Hf O O Hf O O O Hf O O O O O O O Hf O Hf O O O O O Hf Hf O O O Hf Hf Hf O Hf O Hf O O O Hf O Hf O O O O O Hf O O O O O Hf O O Hf O Hf O O O Hf O O Hf Hf O Nb Al O O Al O O O Al Al O O O O Al Nb O O O Al O O", "tags": "1100110000001101000110000111010110110110110000010000101110000101010101111222211212222121212221212122212221121111211212122121111222121111111122121111111111111111111111", "positions_angstrom": [[9.038, 4.521, 14.36], [2.842, 5.728, 10.725], [2.245, 6.961, 6.083], [9.739, 0.756, 5.297], [2.456, 9.638, 12.182], [6.372, 10.389, 10.589], [4.377, 3.445, 6.865], [8.325, 4.834, 6.645], [2.793, 5.748, 7.012], [3.972, 4.904, 6.232], [1.731, 2.239, 8.935], [9.006, 8.667, 5.624], [6.624, 8.464, 13.846], [2.468, 8.733, 14.912], [6.05, 4.673, 8.873], [7.167, 0.419, 11.908], [5.438, 9.182, 6.701], [8.047, 7.608, 6.422], [8.058, 1.578, 7.067], [2.506, 3.306, 11.465], [3.673, 8.08, 10.375], [2.16, 9.079, 7.834], [0.265, 2.458, 6.873], [9.608, 6.411, 8.656], [4.755, 3.789, 8.425], [6.87, 3.904, 10.042], [0.734, 5.083, 12.43], [2.833, 9.438, 10.591], [3.973, 8.956, 6.026], [8.749, 4.062, 11.806], [6.451, 1.424, 6.945], [6.947, 2.06, 12.015], [2.596, 3.628, 17.543], [10.213, 9.863, 7.504], [10.01, 4.796, 11.175], [0.305, 3.813, 10.207], [1.187, 9.284, 5.426], [5.41, 5.996, 9.67], [3.663, 1.34, 15.506], [9.506, 5.06, 7.758], [9.568, 6.065, 10.25], [2.477, 4.83, 12.007], [5.422, 9.258, 8.344], [1.712, 4.614, 7.483], [3.032, 2.526, 6.751], [6.487, 8.022, 6.295], [5.645, 2.652, 6.233], [3.878, 6.574, 9.813], [9.346, 2.083, 6.207], [3.34, 6.514, 8.324], [2.411, 8.58, 6.298], [6.914, 4.845, 7.492], [6.64, 9.952, 13.097], [8.411, 7.38, 8.03], [1.169, 9.416, 10.02], [8.76, 0.176, 11.784], [1.39, 2.624, 10.468], [0.404, 7.352, 8.427], [8.251, 6.157, 5.708], [1.647, 2.975, 7.506], [6.047, 0.08, 6.141], [2.426, 9.916, 13.856], [5.942, 1.275, 8.478], [7.163, 3.645, 11.641], [10.173, 9.781, 5.883], [5.356, 0.027, 9.368], [8.738, 3.546, 5.723], [3.8, 0.097, 9.962], [0.667, 8.96, 8.448], [3.452, 5.248, 13.197], [10.478, 8.328, 12.533], [6.624, 8.86, 15.432], [2.17, 0.819, 16.2], [1.964, 4.421, 22.171], [8.961, 4.414, 22.177], [0.212, 0.279, 21.88], [0.217, 7.004, 23.272], [7.181, 8.683, 19.42], [5.419, 9.523, 20.08], [7.215, 5.53, 21.892], [0.123, 10.198, 12.023], [7.215, 0.281, 21.886], [5.466, 5.86, 23.703], [0.196, 3.001, 21.688], [3.713, 1.751, 23.272], [8.482, 8.297, 17.623], [1.962, 0.611, 23.689], [0.89, 0.117, 13.947], [5.461, 3.049, 23.657], [1.862, 9.689, 20.055], [1.972, 8.304, 23.636], [3.731, 8.253, 21.684], [0.208, 1.752, 23.271], [6.638, 6.842, 19.094], [3.722, 7.006, 23.272], [2.017, 4.452, 20.08], [8.968, 8.301, 23.649], [7.083, 0.16, 18.534], [1.968, 5.864, 23.695], [1.956, 3.051, 23.638], [5.468, 9.666, 22.168], [0.263, 8.77, 19.298], [8.964, 0.606, 23.697], [3.717, 0.281, 21.877], [5.472, 8.302, 23.647], [7.086, 1.774, 19.912], [6.778, 1.41, 16.91], [5.467, 4.415, 22.18], [8.01, 7.609, 13.688], [3.689, 3.335, 19.302], [2.459, 1.637, 19.525], [3.667, 4.693, 16.108], [5.459, 0.606, 23.695], [9.008, 9.308, 20.083], [0.1, 5.129, 17.376], [7.211, 1.752, 23.279], [4.971, 1.648, 19.319], [8.963, 9.665, 22.17], [10.449, 2.185, 16.09], [8.97, 5.859, 23.701], [3.721, 3.002, 21.691], [10.269, 6.868, 19.123], [3.719, 5.528, 21.887], [9.971, 6.982, 16.937], [4.913, 0.922, 16.453], [5.496, 4.18, 20.113], [7.025, 2.912, 15.536], [8.955, 3.049, 23.655], [7.209, 2.999, 21.694], [1.966, 9.67, 22.164], [0.161, 0.15, 18.098], [0.214, 5.527, 21.886], [3.738, 10.431, 19.29], [8.978, 1.465, 20.195], [0.383, 1.503, 19.719], [8.756, 4.566, 20.019], [5.533, 5.302, 15.024], [8.416, 0.507, 16.212], [0.107, 4.896, 19.432], [7.287, 2.857, 18.272], [0.211, 8.252, 21.686], [7.22, 7.006, 23.279], [6.712, 4.943, 18.684], [7.221, 8.25, 21.689], [0.291, 0.445, 16.14], [8.12, 9.285, 16.184], [1.448, 4.285, 15.277], [6.33, 4.63, 12.62], [5.161, 5.778, 13.354], [0.213, 3.012, 18.54], [3.483, 9.286, 17.766], [10.416, 6.631, 14.943], [0.924, 3.582, 16.864], [2.705, 8.194, 16.601], [0.988, 8.22, 17.348], [3.138, 6.527, 16.489], [9.725, 9.034, 15.424], [0.839, 1.359, 11.208], [0.235, 5.019, 14.309], [7.381, 4.632, 15.214], [3.789, 2.878, 15.171], [5.451, 7.497, 13.272], [7.848, 5.433, 16.831], [9.687, 7.936, 13.986], [4.988, 4.441, 17.695], [3.608, 0.477, 14.112]]}, "structure_after_r2SCAN": {"cell_angstrom": [10.5, 10.5, 29.0], "elements": "O O O O O O Si Si Si O O O Si O Si Si Si Si O O O O O Si O O O Si O O Si O O O Si O O O Si O O Si O O O O O Si Si O Si O O O O O Si O O Si O Si O Si Si Si O O Si O O O O Hf Hf O Hf Hf O O Hf O O O Hf O O O O O O O Hf O Hf O O O O O Hf Hf O O O Hf Hf Hf O Hf O Hf O O O Hf O Hf O O O O O Hf O O O O O Hf O O Hf O Hf O O O Hf O O Hf Hf O Nb Al O O Al O O O Al Al O O O O Al Nb O O O Al O O", "tags": "1100110000001101000110000111010110110110110000010000101110000101010101111222211212222121212221212122212221121111211212122121111222121111111122121111111111111111111111", "positions_angstrom": [[8.971, 4.457, 14.215], [2.834, 5.719, 10.686], [2.245, 6.961, 6.083], [9.739, 0.756, 5.297], [2.393, 9.573, 12.088], [6.318, 10.384, 10.585], [4.377, 3.445, 6.865], [8.325, 4.834, 6.645], [2.793, 5.748, 7.012], [3.972, 4.904, 6.232], [1.731, 2.239, 8.935], [9.006, 8.667, 5.624], [6.557, 8.468, 13.76], [2.336, 8.638, 14.755], [6.05, 4.673, 8.873], [7.116, 0.43, 11.89], [5.438, 9.182, 6.701], [8.047, 7.608, 6.422], [8.058, 1.578, 7.067], [2.489, 3.301, 11.428], [3.673, 8.085, 10.33], [2.16, 9.079, 7.834], [0.265, 2.458, 6.873], [9.608, 6.411, 8.656], [4.755, 3.789, 8.425], [6.862, 3.887, 10.019], [0.708, 5.072, 12.333], [2.815, 9.43, 10.533], [3.973, 8.956, 6.026], [8.758, 3.995, 11.72], [6.451, 1.424, 6.945], [6.9, 2.065, 11.988], [2.477, 3.469, 17.296], [10.213, 9.863, 7.504], [9.998, 4.775, 11.112], [0.299, 3.821, 10.127], [1.187, 9.284, 5.426], [5.415, 5.998, 9.663], [3.539, 1.308, 15.3], [9.506, 5.06, 7.758], [9.53, 6.063, 10.236], [2.45, 4.823, 11.967], [5.422, 9.258, 8.344], [1.712, 4.614, 7.483], [3.032, 2.526, 6.751], [6.487, 8.022, 6.295], [5.645, 2.652, 6.233], [3.883, 6.572, 9.805], [9.346, 2.083, 6.207], [3.34, 6.514, 8.324], [2.411, 8.58, 6.298], [6.914, 4.845, 7.492], [6.573, 9.988, 13.081], [8.411, 7.38, 8.03], [1.145, 9.441, 9.977], [8.699, 0.173, 11.726], [1.364, 2.627, 10.45], [0.404, 7.352, 8.427], [8.251, 6.157, 5.708], [1.647, 2.975, 7.506], [6.047, 0.08, 6.141], [2.349, 9.844, 13.742], [5.942, 1.275, 8.478], [7.163, 3.631, 11.61], [10.173, 9.781, 5.883], [5.328, 0.033, 9.355], [8.738, 3.546, 5.723], [3.762, 0.105, 9.908], [0.667, 8.96, 8.448], [3.438, 5.245, 13.138], [10.405, 8.287, 12.344], [6.559, 8.818, 15.352], [2.052, 0.817, 15.985], [1.726, 4.235, 21.893], [8.723, 4.229, 21.899], [-0.026, 0.093, 21.602], [-0.021, 6.818, 22.994], [6.953, 8.518, 19.148], [5.224, 9.379, 19.814], [6.977, 5.344, 21.614], [0.059, 10.17, 11.907], [6.977, 0.095, 21.608], [5.228, 5.675, 23.426], [-0.042, 2.815, 21.41], [3.475, 1.565, 22.994], [8.444, 8.167, 17.428], [1.724, 0.425, 23.411], [0.814, 0.058, 13.795], [5.222, 2.863, 23.379], [1.625, 9.52, 19.782], [1.734, 8.118, 23.358], [3.493, 8.067, 21.406], [-0.03, 1.567, 22.993], [6.446, 6.696, 18.746], [3.484, 6.82, 22.994], [1.797, 4.274, 19.81], [8.729, 8.116, 23.371], [6.901, -0.054, 18.192], [1.73, 5.678, 23.417], [1.717, 2.865, 23.36], [5.229, 9.48, 21.89], [0.018, 8.589, 19.058], [8.725, 0.42, 23.419], [3.478, 0.095, 21.6], [5.234, 8.117, 23.369], [6.873, 1.536, 19.658], [6.658, 1.282, 16.625], [5.228, 4.229, 21.902], [7.937, 7.627, 13.53], [3.508, 3.163, 19.064], [2.248, 1.479, 19.274], [3.579, 4.58, 15.903], [5.22, 0.42, 23.417], [8.767, 9.144, 19.826], [0.002, 4.973, 17.123], [6.973, 1.566, 23.001], [4.769, 1.476, 19.108], [8.724, 9.479, 21.892], [10.31, 2.132, 15.791], [8.732, 5.673, 23.423], [3.483, 2.816, 21.413], [10.092, 6.673, 18.895], [3.481, 5.342, 21.609], [9.855, 6.807, 16.727], [4.77, 0.872, 16.246], [5.276, 4.048, 19.854], [6.906, 2.777, 15.247], [8.716, 2.863, 23.377], [6.971, 2.813, 21.416], [1.727, 9.484, 21.886], [-0.002, 0.013, 17.82], [-0.025, 5.341, 21.608], [3.516, 10.285, 19.077], [8.771, 1.273, 19.921], [0.182, 1.336, 19.453], [8.519, 4.399, 19.723], [5.485, 5.286, 14.923], [8.369, 0.451, 15.964], [-0.098, 4.708, 19.175], [7.081, 2.652, 18.038], [-0.027, 8.066, 21.408], [6.981, 6.82, 23.001], [6.58, 4.771, 18.483], [6.983, 8.065, 21.411], [0.154, 0.392, 15.899], [8.084, 9.23, 16.06], [1.385, 4.173, 15.054], [6.365, 4.644, 12.594], [5.132, 5.8, 13.286], [0.03, 2.842, 18.266], [3.337, 9.179, 17.53], [10.347, 6.574, 14.732], [0.819, 3.434, 16.619], [2.564, 8.053, 16.426], [0.872, 8.018, 17.167], [3.038, 6.409, 16.272], [9.665, 8.995, 15.229], [0.781, 1.373, 11.178], [0.152, 4.946, 14.174], [7.289, 4.508, 15.025], [3.714, 2.821, 14.87], [5.382, 7.516, 13.164], [7.773, 5.232, 16.665], [9.625, 7.897, 13.807], [4.887, 4.25, 17.438], [3.537, 0.392, 13.939]]}, "run_times": ["melt and quench of 2 cells with the learned potential PET-MAD, 64 runs (166 atoms): 2,433 to 7,485 s each on 4 vCPUs (AMD EPYC, Intel Xeon).", "r²SCAN relaxation, 128 runs (166 atoms): 93 to 1,123 s each on 16 vCPUs (AMD EPYC, Intel Xeon).", "HSE06 single point, 4 runs (166 atoms): 483 to 681 s each on 16 vCPUs (AMD EPYC)."]}